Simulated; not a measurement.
{"formula": "C4H8CdF4MoN2O4", "space_group": "P3_221", "property": "effective masses", "method": {"name": "r²SCAN+rVV10 without spin–orbit coupling or phonons, as the bare bands' conductivity masses, averaged over each edge's carriers at 300 K", "program": "The DFT code and BoltzTraP2 26.3.1"}, "notes": ["A carrier's mass is the harmonic mean over directions.", "The distance to the next band is the least at one k-point, among the states within 0.1 eV of the edge.", "A density-of-states mass gives the effective density of states at 300 K, and can lie under the conductivity mass where a band isn't parabolic.", "Values are capped at 50 mₑ. A heavier mass is only rough, and the interpolation's noise can make it far too light.", "The remaining notes are on the crystal's structure and ground state.", "The gap in r²SCAN+rVV10 is typically 20 to 30% too narrow, by our tests."], "caution": "Some of these results are doubtful; see the notes after them.", "structure": {"cell": {"a": 7.394, "c": 15.803}, "sites": [["N", "3a", 0.05, 0, "2/3"], ["N", "3a", 0.4235, 0, "2/3"], ["H", "6c", 0.0155, 0.3735, 0.5792], ["H", "6c", -0.026, 0.8125, 0.5595], ["H", "6c", 0.1953, 0.5042, 0.2292], ["H", "6c", 0.19, 0.5751, 0.0689], ["Cd", "3a", 0.7376, 0, "2/3"], ["Mo", "3b", 0.497, 0, "1/6"], ["C", "6c", 0.1048, 0.1954, 0.2745], ["C", "6c", 0.1075, 0.3843, 0.2755], ["O", "6c", 0.1362, 0.428, 0.0811], ["O", "6c", 0.1789, 0.7297, 0.8775], ["F", "6c", 0.1714, 0.3625, 0.878], ["F", "6c", 0.1553, 0.5244, 0.7319]], "relaxed_in": "r²SCAN+rVV10", "starting_structure": "a measured one from the Crystallography Open Database"}, "values": {"electron_mass_mₑ": "over 50", "electron_masses_by_direction_mₑ": {"in the ab plane": "over 50", "along c": "over 50"}, "electron_density_of_states_mass_mₑ": 20, "effective_density_of_conduction_states_at_300_K_per_cm3": 2.2e+21, "conduction_bottom_at": "A", "distance_to_the_next_conduction_band_eV": 0.0, "hole_mass_mₑ": 3.1, "hole_masses_by_direction_mₑ": {"in the ab plane": 2.4, "along c": 9.2}, "hole_density_of_states_mass_mₑ": 2.7, "effective_density_of_valence_states_at_300_K_per_cm3": 1.1e+20, "valence_top_at": "Γ", "distance_to_the_next_valence_band_eV": 0.0}, "ground_state": {"method": "r²SCAN+rVV10", "program": "dft", "energy_above_hull_meV_per_atom": 148, "magnetic_order": "none"}, "notes_on_the_results": {"notes": ["The conduction band comes within 0.02 eV of its bottom at Γ too.", "Electrons, whose edge lies at A: 93 mₑ in the ab plane and 140 along c, with a harmonic mean of 100. Their band comes within 0.02 eV of that edge at Γ, where the gap counts as direct. Their density-of-states mass, with all bands and valleys, is 20.0 mₑ. At the edge's own wavevector, the next band lies 0.02 eV higher. Among the states within 0.1 eV of the edge, that vertical distance falls to zero."], "on_the_method": {"known_error": "We have no test on bands as narrow as its electrons' and holes', whose masses depend strongly on the functional, and whose real carriers often hop as small polarons."}}, "run_times": {"this_property": ["r²SCAN+rVV10 single point with band energies, 5 runs (72 atoms, 18 k-points): from 20 s (bands at 14 k-points) to 3.2 min (bands at 320 k-points) on 16 vCPUs (AMD EPYC), summing to 9.4 min.", "BoltzTraP2, band interpolation and Boltzmann transport (72 atoms, 12 bands, 196 irreducible k-points): 3 s on 4 vCPUs (AMD EPYC).", "Together these used 2.5 vCPU-hours."]}}